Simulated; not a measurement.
{"formula": "Tm2YbSe4", "space_group": "Pnma", "property": "Bader charges", "method": {"name": "r²SCAN+rVV10, with Bader's analysis of the density", "program": "our DFT code", "known_error": "In our tests on ten compounds of lanthanides with 4f in the core, our DFT code's charge on the lanthanide was 0.03 to 0.08 e higher than VASP's, and no other element's differed by more."}, "notes": ["A Bader charge is not an oxidation state: in a salt it's usually smaller, and in an alloy it also counts how the atoms share the space.", "Our own script averages the atoms' charges, and gives any maximum of the density on a bond between two like atoms of a non-metal or metalloid to those atoms.", "Electrons between the atoms, as in an electride, count as an atom's unless the density has a maximum there.", "The values leave out spin–orbit coupling.", "The remaining notes are on the crystal's structure and ground state.", "Tm is calculated as trivalent, with its 4f electrons held in the core, so their moment and levels are left out. Its PAW file is pslibrary's, regenerated with an added f projector that was set by agreement with VASP.", "r²SCAN binds trivalent Yb too weakly, by about 0.6 eV for each Yb atom beyond its usual error, and divalent YbCl₂ by 0.4, in our tests against measurement."], "caution": "The crystal's structure or ground state is in some doubt; see the notes after the results.", "values": {"mean_charges_e": {"Tm": 1.89, "Yb": 1.55, "Se": -1.33}, "mean_basin_volumes_Å3": {"Tm": 15.1, "Yb": 16.7, "Se": 32.3}}, "structure": {"cell": {"a": 13.216, "b": 3.961, "c": 13.452}, "sites": [["Tm", "4c", 0.1075, 0.25, 0.0793], ["Tm", "4c", 0.1481, 0.25, 0.6994], ["Yb", "4c", 0.3689, 0.25, 0.9144], ["Se", "4c", 0.0345, 0.25, 0.8789], ["Se", "4c", 0.2144, 0.25, 0.262], ["Se", "4c", 0.2563, 0.25, 0.5205], ["Se", "4c", 0.4709, 0.25, 0.1144]], "relaxed_in": "r²SCAN+rVV10", "starting_structure": "a calculated one from the Materials Project"}, "ground_state": {"method": "r²SCAN+rVV10", "program": "our DFT code", "energy_above_hull_meV_per_atom": 0, "magnetic_order_without_the_4f_moments_of_Tm": "none"}, "notes_on_the_results": {"notes": ["The remaining notes are on the crystal's structure and ground state.", "r²SCAN puts ytterbium's filled 4f states too high, which often closes a gap. In that functional the crystal's electrons nearly fill whole bands, so the real one may well be a semiconductor."]}, "run_times": {"this_property": ["Our DFT code, r²SCAN+rVV10 single point with Bader charges (28 atoms, 126 k-points): 2.4 min on 16 vCPUs (AMD EPYC)."]}}